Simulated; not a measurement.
{"formula": "Pd3Pt3In2", "space_group": "Pmmm", "property": "optical response and colour of a metal", "method": {"name": "r²SCAN", "program": "dft", "known_error": "In our tests on 21 metals, its reflectance near 633 nm missed the measured one by 4 percentage points in the median, but by 19 to 28 in copper, TiN and AuAl₂, and in an earlier test by 38 in VN."}, "notes": ["The spectrum is that of independent particles, without local fields or spin–orbit coupling. The free electrons' damping isn't calculated, but taken as 0.1 eV. The transitions between bands are smeared by 0.1 eV, and their lifetimes, which would smooth peaks and dips, are left out.", "A reflectance is a flat surface's at normal incidence, and the colour is that of its mirror reflection in daylight. They and ε are means over polarisations. The film is free-standing and has that mean ε, and the sunlight is AM1.5G. The sphere is far smaller than the wavelength, and a value for a range is a mean over photon energy.", "The lowest plasmon is taken as the first energy at which ε₁ rises through zero with an ε₂ under 2, or under 5 if that zero is sharp. The strongest peak of energy loss can lie far higher. Over 8 eV ε₁ often grazes zero, so the plasmon can be many eV wide, and another zero could have counted. Its energy hasn't been tested against measurement."], "values": {"unscreened_plasma_energy_of_free_electrons_eV": 4.86, "least_unscreened_plasma_energy_over_polarisations_eV": 4.59, "polarisation_of_plasmon_and_onset": "none, as they are those of the mean ε", "lowest_plasmon_eV": 21.79, "interband_onset_eV": null, "reflectance_percent": {"450 nm": 60, "550 nm": 65, "633 nm": 66, "650 nm": 67}, "permittivity_at_633_nm": {"ε1": -10, "ε2": 29}, "interband_ε2": {"0.5 eV": 40, "0.75 eV": 33, "1 eV": 29, "1.25 eV": 28, "1.5 eV": 34, "2 eV": 27, "3 eV": 13, "5 eV": 6.6}, "plasmonic_quality_−ε1/ε2_at_633_nm": 0.35, "colour_CIELAB": {"L*": 84, "a*": 0, "b*": 4, "C*": 4}, "sunlight_absorbed_by_an_opaque_piece_percent": 36, "daylight_through_a_10_nm_film_percent": 18, "width_of_hyperbolic_range_eV": 0.0, "absorption_of_a_small_sphere_in_water_um2_per_um3": {"400 to 700 nm": 14, "700 to 1350 nm": 4.2}, "mean_interband_ε2_from_800_to_2500_nm": 31}, "structure": {"cell": {"a": 4.001, "b": 4.049, "c": 7.937}, "sites": [["Pd", "1a", 0, 0, 0], ["Pd", "1c", 0, 0, 0.5], ["Pd", "1f", 0.5, 0.5, 0], ["Pt", "1h", 0.5, 0.5, 0.5], ["Pt", "2r", 0, 0.5, 0.2507], ["In", "2s", 0.5, 0, 0.2478]], "relaxed_in": "r²SCAN", "starting_structure": "a calculated one from the Alexandria database"}, "ground_state": {"method": "r²SCAN", "program": "dft", "energy_above_hull_meV_per_atom": 10, "magnetic_order": "none"}, "notes_on_the_results": {"notes": ["The free electrons' plasma energy is 4.86 eV (5.0 along a, 4.6 along b and 5.0 along c). The mean ε₁ first rises through zero at 1.16 eV, but with an ε₂ of 28 that is too damped to count as a plasmon. The lowest zero that is sharp, or has little loss, is the plasmon at 21.79 eV.", "Up to 8 eV, the mean ε₂ of the transitions between bands has a local peak of 38 at 1.7 eV. It is already over 1 at 0.3 eV, the lowest energy that is looked at, so no onset is given. A clear window, in which it stays under 1 just above the plasmon, is looked for only where the plasmon lies under 5 eV.", "At 633 nm, depending on the polarisation, it reflects 64% along a, 70% along b and 64% along c, a contrast of 6 points.", "Between 0.5 and 5 eV, a small sphere of it in water absorbs with its most prominent peak at 4.20 eV, where its cross-section for each volume is 71 μm² per μm³ and ε is −2.0 + 5.6i for the polarisation that absorbs most. The sphere's plasmon needs ε₁ near −3.5 and a small ε₂.", "From 5.38 eV to 6.38 eV, ε₁ is negative for one polarisation and positive for another, and that is the widest of several such stretches. But to count as hyperbolic it has to be larger in size than ε₂ in both, and no such range is 0.05 eV wide. Within that stretch it comes nearest at 6.03 eV, where ε is −0.15 + 5.2i along a, 0.21 + 5.4i along b and −0.17 + 4.5i along c."]}, "run_times": {"this_property": ["r²SCAN single point with independent-particle optics (8 atoms, 448 k-points, 224-point k-mesh for the optics, 137 bands, k·p interpolation between the k-points): 1.9 min on 4 vCPUs (AMD EPYC)."]}}